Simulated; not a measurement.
{"formula": "OsAs2", "space_group": "Pnnm", "property": "Seebeck coefficient against doping and temperature", "of": {"carriers": "electrons"}, "method": {"name": "Boltzmann equation at a constant relaxation time, on HSE06's bands with spin–orbit coupling, as our own script fitted them to its levels and r²SCAN's", "program": "The DFT code and BoltzTraP2 26.3.1", "known_error": "In our tests on 16 doped crystals with gaps under 1 eV in r²SCAN, it missed 66 measured coefficients by 20 μV/K in the median, and nine in ten by under 70."}, "notes": ["BoltzTraP2 interpolated the bands from 441 k-points that symmetry leaves distinct, and misses further points near the edges by about 1 meV.", "Each mass is that of one parabolic band with as many electrons and the same conductivity or Seebeck coefficient. Those are of the electrons alone, and count the undoped crystal's own among them.", "The values without an axis are for grains of all orientations side by side.", "While one sign of carrier conducts, the coefficient depends on how the relaxation time changes with energy, and not on its length. The second set of values has scattering in proportion to the density of states, which in doped crystals missed measurements by more, nearly always falling short, and sometimes had the wrong sign.", "Doping only moves the Fermi level in the static crystal's bands, which is crude at 10²¹ per cm³. Phonon drag and polarons are left out, and whether the crystal can be so doped or so heated isn't calculated."], "caution": "Some of these results are doubtful; see the notes after them.", "values": {"net_doping_per_cm3": [1e+18, 1e+19, 1e+20, 1e+21], "seebeck_coefficient_microvolt_per_K": {"300 K": [-530, -334, -154, -62], "600 K": [-636, -439, -250, -115], "900 K": [-681, -511, -318, -156]}, "seebeck_coefficient_with_scattering_by_density_of_states_microvolt_per_K": {"300 K": [-477, -283, -113, -18], "600 K": [-570, -373, -185, -51], "900 K": [-616, -430, -237, -85]}, "seebeck_coefficient_by_axis_microvolt_per_K": {"a": {"300 K": [-523, -326, -146, -47], "600 K": [-618, -420, -230, -89], "900 K": [-648, -481, -288, -127]}, "b": {"300 K": [-543, -347, -167, -77], "600 K": [-663, -465, -276, -135], "900 K": [-704, -540, -346, -171]}, "c": {"300 K": [-534, -338, -157, -66], "600 K": [-643, -446, -256, -122], "900 K": [-698, -521, -328, -165]}}, "conductivity_over_relaxation_time_1e18_per_ohm_m_s": {"300 K": [0.038, 0.38, 3.8, 38], "600 K": [0.038, 0.38, 3.8, 39], "900 K": [0.04, 0.38, 3.8, 38]}, "conductivity_over_relaxation_time_by_axis_1e18_per_ohm_m_s": {"a": {"300 K": [0.051, 0.5, 4.8, 38], "600 K": [0.046, 0.45, 4.4, 36], "900 K": [0.043, 0.41, 4.0, 34]}, "b": {"300 K": [0.018, 0.18, 1.9, 26], "600 K": [0.021, 0.21, 2.1, 28], "900 K": [0.025, 0.24, 2.4, 29]}, "c": {"300 K": [0.046, 0.46, 4.6, 50], "600 K": [0.047, 0.47, 4.8, 52], "900 K": [0.051, 0.49, 5.0, 53]}}, "undoped_seebeck_coefficient_microvolt_per_K": {"600 K": -262, "900 K": -233}, "undoped_seebeck_coefficient_with_scattering_by_density_of_states_microvolt_per_K": {"600 K": -687, "900 K": -490}, "undoped_seebeck_coefficient_by_axis_microvolt_per_K": {"a": {"600 K": -180, "900 K": -149}, "b": {"600 K": -164, "900 K": -160}, "c": {"600 K": -404, "900 K": -355}}, "undoped_conductivity_over_relaxation_time_1e18_per_ohm_m_s": {"600 K": 0.0001, "900 K": 0.0098}, "undoped_conductivity_over_relaxation_time_by_axis_1e18_per_ohm_m_s": {"a": {"600 K": 0.00013, "900 K": 0.011}, "b": {"600 K": 6e-05, "900 K": 0.0066}, "c": {"600 K": 0.00012, "900 K": 0.012}}, "undoped_carriers_of_each_sign_per_cm3": {"600 K": 1700000000000000.0, "900 K": 1.7e+17}, "fermi_level_above_the_conduction_band_bottom_eV": {"300 K": [-0.09, -0.03, 0.05, 0.24], "600 K": [-0.24, -0.12, 0.01, 0.22], "900 K": [-0.42, -0.24, -0.05, 0.2]}, "conductivity_mass_in_electron_masses": {"300 K": [0.74, 0.74, 0.75, 0.74], "600 K": [0.75, 0.75, 0.75, 0.73], "900 K": [0.74, 0.74, 0.74, 0.73]}, "seebeck_mass_in_electron_masses": {"300 K": [1.3, 1.3, 1.4, 2.1], "600 K": [1.5, 1.5, 1.6, 2.1], "900 K": [1.8, 1.8, 1.8, 2.1]}, "highest_power_factor_over_relaxation_time_1e10_W_per_m_K2_s": {"300 K": 15, "600 K": 51, "900 K": 93}, "doping_at_that_power_factor_per_cm3": {"300 K": 1e+21, "600 K": 1e+21, "900 K": 1e+21}, "seebeck_coefficient_at_that_power_factor_microvolt_per_K": {"300 K": -62, "600 K": -115, "900 K": -156}, "with_a_coefficient_of_at_least_100_microvolt_per_K": {"highest_power_factor_over_relaxation_time_1e10_W_per_m_K2_s": {"300 K": 9.3}, "doping_at_that_power_factor_per_cm3": {"300 K": 2e+20}, "seebeck_coefficient_at_that_power_factor_microvolt_per_K": {"300 K": -101}}, "gap_of_these_bands_eV": 1.2}, "structure": {"cell": {"a": 5.42, "b": 6.208, "c": 3.041}, "sites": [["Os", "2a", 0, 0, 0], ["As", "4g", 0.171, 0.3664, 0]], "relaxed_in": "r²SCAN", "starting_structure": "a measured one from the Crystallography Open Database"}, "ground_state": {"method": "r²SCAN", "program": "dft", "energy_above_hull_meV_per_atom": 0, "magnetic_order": "none"}, "notes_on_the_results": {"notes": ["The bands are r²SCAN's, corrected by a fit to HSE06's own levels at 62 k-points. Near the edges the fit misses a point that is left out of it by about 7 meV, on average.", "The bands have a gap of 1.20 eV, against a gap of 0.77 eV in r²SCAN with spin–orbit coupling.", "Within 0.3 eV of their bottom, the conduction bands have minima at a point near k = (0, 0, 0.2) (2 valleys) and at a point near k = (0.5, 0.5, 0.27) (2 valleys, shared by 2 bands, 0.21 eV higher). Here k is in the reciprocal axes of the conventional cell. Valleys with a barrier of under 15 meV between them count as one.", "The undoped crystal's own electrons and holes change the coefficient by 10 μV/K or more up to 10¹⁸ per cm³ at 900 K, and the second set's often at heavier doping and lower temperature too. Those values hang on the gap, and on giving electrons and holes the same relaxation time.", "The undoped values hang on the gap, and the coefficient above all on the assumption that electrons and holes have the same relaxation time. At 600 K they hold only for a perfect crystal, since a real one's defects can outnumber so few carriers. At 600 K the coefficient can be tens of μV/K off, since the sums count no state over 18 kT from the Fermi level. At 300 K the gap is too wide for the sums to give them.", "The highest power factor is sought among the dopings of 10¹⁷ to 10²¹ per cm³ that give the coefficient the carriers' own sign, and leave the Fermi level within 0.5 eV of the gap. At 300, 600 and 900 K it is still rising at one of those limits. At 300 K its coefficient is under 100 μV/K in size, so the carriers' own conduction of heat would leave a poor thermoelectric.", "The remaining notes are on the crystal's structure and ground state.", "At its size, the gap in r²SCAN is typically 20 to 40% too narrow, by our tests, and can be under half the real one."]}, "run_times": {"this_property": ["r²SCAN+SOC single point with band energies, 6 runs (6 atoms, 168 k-points): from 8 s (bands at 75 k-points) to 14 s (bands at 132 k-points) on 16 vCPUs (AMD EPYC), summing to 69 s.", "r²SCAN+SOC single point with band energies, 2 runs (6 atoms, 168 k-points): 14 s (bands at 11 k-points) and 18 s (bands at 14 k-points) on 4 vCPUs (AMD EPYC).", "Gaussian-process model of a hybrid's correction to the bands, 3 runs: 1 to 2 s each on 4 vCPUs (Intel Xeon), summing to 5 s.", "HSE06+SOC single point with band energies, 2 runs (6 atoms, 32 k-points, light settings): 38 s (bands at 20 k-points) and 48 s (bands at 28 k-points) on 16 vCPUs (AMD EPYC).", "BoltzTraP2, band interpolation and Boltzmann transport (6 atoms, 6 bands, 441 irreducible k-points): 5 s on 4 vCPUs (Intel Xeon).", "BoltzTraP2, band interpolation and search for valleys (6 atoms, 6 bands, 441 irreducible k-points): 4 s on 4 vCPUs (Intel Xeon).", "Together these used 44 vCPU-minutes."]}}